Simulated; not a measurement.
{"material": "amorphous Fe₅₅B₂₅Co₂₀", "nominal_atomic_percent": {"B": 25.0, "Co": 20.0, "Fe": 55.0}, "how_its_cells_were_made": "The learned potential PET-OMat-S 1.0 cooled 4 melts of about 100 atoms (starting temperature 2600 to 2900 K) at 72 to 79 K/ps, with its pressure corrected to DFT's, to 45% of their starting temperature, and then to 300 K in a few ps. VASP, in r²SCAN at one k-point, with collinear spin from a ferromagnetic start, then relaxed each glass's atoms and volume at 0 K. So fast a quench leaves more disorder than a real glass has, and the composition may really crystallise or unmix.", "cell": "Number 3 of 4. One cell's values scatter about the glass's.", "atoms_in_the_cell": {"B": 24, "Co": 20, "Fe": 54}, "structure": {"method": "A learned potential's quench, relaxed in r²SCAN by VASP.", "cubic_cell_side_angstrom": 9.945, "positions_angstrom": {"B": [[0.91, 9.29, 1.42], [3.76, 6.4, 1.27], [8.08, 1.47, 8.42], [7.9, 6.73, 1.72], [6.46, 2.25, 8.35], [5.24, 8.22, 8.71], [2.35, 4.46, 3.53], [7.12, 3.11, 6.93], [2.99, 1.47, 0.28], [6.53, 9.72, 1.11], [5.52, 6.91, 3.78], [4.82, 5.56, 7.07], [8.63, 6.07, 5.02], [2.92, 2.83, 6.17], [1.85, 5.7, 7.68], [7.41, 8.9, 6.84], [5.03, 1.16, 7.75], [2.59, 6.9, 4.19], [2.8, 1.72, 4.48], [9.06, 1.67, 2.06], [2.62, 4.51, 1.65], [6.16, 0.89, 4.86], [5.14, 9.56, 2.43], [1.0, 4.73, 0.93]], "Co": [[7.4, 4.95, 0.63], [1.39, 8.31, 3.13], [1.4, 1.24, 5.99], [1.25, 9.61, 9.31], [9.25, 9.67, 2.63], [8.62, 8.48, 8.53], [9.45, 3.23, 0.6], [2.21, 9.31, 7.12], [2.09, 3.24, 9.92], [8.99, 4.15, 4.52], [3.9, 7.81, 2.86], [2.44, 5.74, 9.78], [6.81, 1.07, 6.7], [9.22, 1.68, 4.25], [4.64, 2.45, 9.26], [5.39, 9.08, 4.38], [0.32, 5.01, 9.05], [4.04, 5.43, 3.16], [7.48, 5.0, 6.36], [9.04, 7.59, 6.32]], "Fe": [[9.33, 5.36, 2.05], [6.15, 4.41, 8.52], [1.69, 7.33, 6.05], [5.2, 9.07, 6.8], [1.29, 0.94, 3.35], [2.4, 7.93, 0.58], [0.27, 1.81, 8.61], [2.8, 1.72, 7.99], [7.09, 7.83, 0.15], [9.71, 7.57, 0.84], [3.99, 3.39, 4.51], [7.12, 2.28, 0.48], [2.97, 9.93, 1.78], [6.96, 7.38, 5.17], [1.26, 3.34, 4.91], [9.94, 5.34, 6.62], [8.72, 0.29, 0.32], [1.35, 3.57, 7.37], [3.08, 2.59, 2.3], [6.34, 7.05, 7.44], [3.81, 9.78, 9.0], [0.77, 7.39, 8.37], [4.67, 1.31, 3.53], [3.47, 7.16, 7.78], [4.18, 1.11, 5.89], [2.88, 5.1, 5.83], [1.75, 6.2, 2.27], [6.89, 8.29, 2.66], [5.78, 6.25, 1.75], [5.69, 3.5, 2.66], [2.95, 9.32, 4.68], [4.98, 6.27, 9.4], [7.04, 0.97, 2.81], [0.35, 9.22, 5.04], [0.72, 5.84, 4.33], [3.5, 4.41, 8.21], [0.72, 3.42, 2.61], [4.25, 7.16, 5.44], [0.97, 1.37, 1.06], [7.25, 5.52, 3.46], [4.98, 1.2, 1.15], [4.84, 8.41, 0.73], [4.49, 4.27, 0.72], [5.52, 5.15, 5.1], [6.39, 0.08, 9.0], [9.22, 0.23, 7.04], [8.41, 3.61, 8.5], [7.88, 9.61, 4.86], [8.3, 6.11, 8.55], [9.02, 7.47, 3.49], [6.81, 2.88, 4.81], [9.08, 2.62, 6.39], [8.05, 3.31, 2.61], [5.03, 3.23, 6.76]]}}, "density": {"method": "The volume that VASP's r²SCAN gave after the learned potential's quench.", "known_error": "Against 31 measured amorphous metals it was 3% high on average, and its root-mean-square error in a change was 9%.", "g_per_cm3": 7.52}}